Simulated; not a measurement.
{"formula": "Tl3La2CeTe6", "space_group": "C2/m", "property": "Bader charges", "method": {"name": "r²SCAN+rVV10, with Bader's analysis of the density", "program": "our DFT code", "known_error": "In our tests on over 100 crystals, our DFT code's and VASP's mean charges of an element differed by 0.01 e in the median, and by about 0.3 e at most, in perchlorates, where our DFT code's match a calculation with all the electrons."}, "notes": ["A Bader charge is not an oxidation state: in a salt it's usually smaller, and in an alloy it also counts how the atoms share the space.", "Our own script averages the atoms' charges, and gives any maximum of the density on a bond between two like atoms of a non-metal or metalloid to those atoms.", "The values leave out spin–orbit coupling.", "The remaining notes are on the crystal's structure and ground state.", "r²SCAN leaves the 4f electron of trivalent Ce at the Fermi level, which can make an insulator a metal. A partly filled 4f shell has several states in r²SCAN, and a calculation can end in one that is up to 0.1 eV per atom above the lowest.", "r²SCAN+rVV10 can choose the wrong magnetic order, or give one to a crystal that really has none."], "caution": "Some of these results are doubtful; see the notes after them.", "values": {"mean_charges_e": null}, "structure": {"cell": {"a": 8.001, "b": 13.857, "c": 8.468, "beta": 108.36}, "sites": [["Tl", "2a", 0, 0, 0], ["Tl", "4g", 0, 0.3327, 0], ["La", "4h", 0, 0.1665, 0.5], ["Ce", "2d", 0, 0.5, 0.5], ["Te", "4i", 0.2443, 0, 0.7254], ["Te", "8j", 0.2403, 0.3345, 0.7245]], "relaxed_in": "r²SCAN+rVV10", "starting_structure": "a calculated one from the Alexandria database"}, "ground_state": {"method": "r²SCAN+rVV10", "program": "our DFT code", "energy_above_hull_meV_per_atom": 0, "magnetic_order": "ferromagnetic", "kind_of_order_is_decided_in_this_method": false}, "notes_on_the_results": {"notes": ["A run for this analysis departs from the ground state's: a moment differs by 2.07 μB. So one of the two isn't converged, or they are in different states. For that reason its figures, which follow, don't count as the crystal's values.", "Bader charges, in e, as each element's mean: Tl +0.49, La +1.73, Ce +1.69 and Te −1.10.", "The atoms' regions have mean volumes, in Å³, of: Tl 32.8, La 23.9, Ce 23.1 and Te 46.0.", "The remaining notes are on the crystal's structure and ground state.", "The magnetic order is undecided, since the lowest states are too close to rank with confidence.", "The magnetic order is in doubt, since the runs that ranked the orders may have filled the orbitals differently.", "Beside the open 4f shell of trivalent Ce, the gap in r²SCAN+rVV10 usually opens at the 4f levels, and one of this size was typically a third of HSE06's in our tests."]}, "run_times": {"this_property": ["Our DFT code, r²SCAN+rVV10 single point with Bader charges (12 atoms, 100 k-points, spin-polarised): 4.0 min on 16 vCPUs (AMD EPYC)."]}}